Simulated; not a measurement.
{"formula": "La", "space_group": "P6_3/mmc", "property": "relaxed structure and ground state", "method": {"name": "PBE", "program": "dft", "in_general": "The crystal is relaxed with density functional theory in a plane-wave PAW code, using PBE, a GGA functional, with spin. DFT starts from a learned potential's guess (PET-MAD or PET-OMat) where that lies near the starting structure, and from the starting structure too where the guess goes far. A few collinear magnetic orders are tried wherever a moment survives, and the relaxation keeps the starting symmetry unless such an order lowers it. All this is at 0 K, for perfectly ordered crystals, without zero-point energy, spin–orbit coupling, a Hubbard U or long-range dispersion forces."}, "notes": ["Formation energy: 0.000 eV per atom, from double hcp La (space group P6_3/mmc)."], "values": {"volume_Å3_per_atom": 37.11, "density_g_per_cm3": 6.22, "formation_energy_eV_per_atom": 0.0, "band_gap_eV": 0.0, "magnetic_order": "none"}, "structure": {"cell": {"a": 3.767, "c": 12.079}, "sites": [["La", "2a", 0, 0, 0], ["La", "2c", "1/3", "2/3", 0.25]], "relaxed_in": "PBE", "starting_structure": "a measured one from the Crystallography Open Database", "before_relaxation": {"space_group": "P6_3/mmc", "cell": {"a": 3.77, "c": 12.159}, "sites": [["La", "2a", 0, 0, 0], ["La", "2c", "1/3", "2/3", 0.25]]}}, "measured": ["Measured at an unlisted temperature: a = 3.770 Å and c = 12.159 Å (Wyckoff, Crystal Structures, volume 1, 1963; COD 9008525). The relaxed volume is 0.8% smaller."], "notes_on_the_results": {"notes": ["Relaxed La: space group P6_3/mmc, 4 atoms in the primitive cell, 37.11 Å³ per atom, 6.22 g/cm³", "Neighbours: La1 has 12 La (6 at 3.72 and 6 at 3.77 Å) [cuboctahedron]. La2 has 12 La (6 at 3.72 and 6 at 3.77 Å) [anticuboctahedron].", "Magnetism: no moments. No lower state came from starting with parallel spins.", "Band gap (PBE): none, so it is a metal. The density of states at the Fermi level, averaged over about 0.1 eV, is 1.80 per eV per atom."]}, "run_times": {"this_calculation": ["PBE single point, 3 runs (4 atoms): from 1 s (300 k-points, light settings) to 6 s (300 k-points, spin-polarised, light settings) on 4 vCPUs (AMD EPYC), summing to 10 s.", "PBE relaxation, 2 runs (4 atoms): 10 s (400 k-points, 6 steps) and 21 s (1,800 k-points, 4 steps) on 4 vCPUs (AMD EPYC).", "PBE single point with band energies (4 atoms, 484 k-points, bands at 152 k-points): 7 s on 4 vCPUs (AMD EPYC).", "Together these used 3.2 vCPU-minutes."]}}